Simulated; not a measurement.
{"formula": "LiAc3B2O8", "space_group": "P-3m1", "property": "band gap", "method": {"name": "HSE06, without phonons or spin–orbit coupling, but for the values that name the coupling", "program": "dft", "known_error": "In our tests on crystals other than halides to which it gave 4 to 6 eV, HSE06 missed 14 measured band gaps by 0.4 eV on average, nearly always too narrow, and 28 edges of absorption by as much, either way."}, "notes": ["The change that spin–orbit coupling makes to the gap is from HSE06 made self-consistent with it."], "values": {"band_gap_eV": 5.86, "gap_type": "indirect", "valence_top_at": "K", "conduction_bottom_at": "Γ", "least_direct_gap_eV": 6.1, "least_direct_gap_at": "Γ", "band_gap_with_spin_orbit_eV": 5.82, "least_direct_gap_with_spin_orbit_eV": 5.9}, "structure": {"cell": {"a": 5.319, "c": 6.822}, "sites": [["Li", "1a", 0, 0, 0], ["Ac", "1b", 0, 0, 0.5], ["Ac", "2d", "1/3", "2/3", 0.1603], ["B", "2d", "1/3", "2/3", 0.7206], ["O", "2d", "1/3", "2/3", 0.5088], ["O", "6i", 0.1814, 0.8186, 0.804]], "relaxed_in": "r²SCAN", "starting_structure": "a calculated one from the Alexandria database"}, "ground_state": {"method": "r²SCAN", "program": "dft", "energy_above_hull_meV_per_atom": 21, "band_gap_eV": 4.97, "band_gap_with_spin_orbit_eV": 4.93, "magnetic_order": "none"}, "run_times": {"this_property": ["HSE06 single point with band energies (14 atoms, 36 k-points, bands at 2 k-points): 18 s on 16 vCPUs (Intel Xeon).", "HSE06 single point (14 atoms, 36 k-points): 10 s on 16 vCPUs (Intel Xeon).", "HSE06+SOC single point (14 atoms, 36 k-points): 1.9 min on 32 vCPUs (AMD EPYC).", "Together these used 68 vCPU-minutes."]}}